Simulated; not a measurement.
{"formula": "MoSeS", "space_group": "P-3m1", "property": "relaxed structure and formation energy", "method": {"name": "r²SCAN+rVV10", "program": "dft", "known_error": "On layered crystals in our tests, it missed measured formation enthalpies by 0.08 eV per atom and volumes by 1.9% on average. Its competing phases and elements may have used one too. Put on one zero, their energies agreed within 0.13 meV per atom in nine of ten, but about one magnetic run in fifty ended in another state."}, "notes": ["A learned potential took the relaxation's first steps, and DFT finished it. No distortion of lower symmetry was looked for, except any that an order of spins or orbitals brings, so the crystal may be unstable against one.", "The hull is built from a list of measured and predicted phases of these elements, in the same method. Most of those were relaxed by a learned potential and then loosely by DFT, which in a few left the potential's cell as it was.", "In our tests the cohesive energies of 22 transition metals missed by 0.4 eV per atom on average, and a compound carries its elements' errors in proportion.", "The formation energy is relative to bcc Mo, trigonal Se and orthorhombic S₈."], "caution": "Some of these results are doubtful; see the notes after them.", "structure": {"cell": {"a": 3.238, "c": 12.775}, "sites": [["Mo", "2d", "1/3", "2/3", 0.2401], ["Se", "2d", "1/3", "2/3", 0.6276], ["S", "2d", "1/3", "2/3", 0.8791]], "relaxed_in": "r²SCAN+rVV10", "before_relaxation": {"source": "a calculated one from the Open Quantum Materials Database", "space_group": "P-3m1", "cell": {"a": 3.253, "c": 13.235}, "sites": [["Mo", "2d", "1/3", "2/3", 0.2447], ["Se", "2d", "1/3", "2/3", 0.6261], ["S", "2d", "1/3", "2/3", 0.8708]]}}, "values": {"formation_energy_eV_per_atom": -0.863, "energy_above_hull_meV_per_atom": 10, "cohesive_energy_eV_per_atom": 4.79, "band_gap_eV": 0.83, "gap_is_direct": false, "least_direct_gap_eV": 1.62, "density_g_per_cm3": 5.93, "volume_Å3_per_atom": 19.33, "magnetic_order": "none", "dimensions_of_bonding": 2, "is_polar": false, "nearest_neighbours_Å": {"Mo–S": 2.41, "Mo–Se": 2.52}, "neighbours": {"Mo": "3 S at 2.41 Å, 3 Se at 2.52 Å and 6 Mo at 3.24 Å [MoS₃Se₃ trigonal prism]", "Se": "3 Mo at 2.52 Å", "S": "3 Mo at 2.41 Å"}, "lowest_mixture_of_other_formulas": [{"formula": "Mo3Se4S2", "space_group": "Cmcm", "share_of_atoms": 0.75, "formation_energy_eV_per_atom": -0.834, "structure_is_from": "our own calculations"}, {"formula": "MoS2", "space_group": "P6_3/mmc", "share_of_atoms": 0.25, "formation_energy_eV_per_atom": -0.991, "structure_is_from": "the Materials Project"}], "energy_above_that_mixture_meV_per_atom": 10}, "measured": ["Measured on MoSSe (P3m1): band gap 1.96 eV (film, 1 layer, 13 K, scanning tunnelling spectroscopy).", "Measured on MoSSe (Janus 1H monolayer, P3m1): optical gap 1.75 eV (monolayer, 77 K, photoluminescence)."], "notes_on_the_results": {"notes": ["Through its 3 Se and 3 S, Mo shares edges with 6 Mo.", "The strongest bonds, judged by their lengths, form layers, and the shortest contact between those is S–S at 3.61 Å.", "Another structure of this formula, one from the Materials Project in space group P-6m2, lies 3 meV per atom above the crystal, which counts as a tie, and has nearly the same volume.", "No moments survive from a start with parallel spins.", "The band gap is indirect, from Γ to a point near k = (0.18, 0.18, 0). The least direct gap lies at K. Here k is in the reciprocal axes of the conventional cell.", "At its size, the gap in r²SCAN+rVV10 is typically 20 to 40% too narrow, by our tests, and can be under half the real one."]}, "run_times": {"relaxation_and_ground_state": ["The learned potential PET-MAD, first guess at the structure, which DFT may not use (6 atoms): 11 s on 4 vCPUs (Intel Xeon).", "r²SCAN+rVV10 single point, 2 runs (6 atoms): 7 s (98 k-points, spin-polarised) and 7 s (576 k-points) on 4 vCPUs (AMD EPYC).", "r²SCAN+rVV10 relaxation, 2 runs (6 atoms): 9 s (98 k-points, 8 steps) and 10 s (225 k-points, 4 steps) on 4 vCPUs (AMD EPYC).", "r²SCAN+rVV10 relaxation (6 atoms, 432 k-points, 2 steps): 5 s on 16 vCPUs (AMD EPYC).", "r²SCAN+rVV10 single point with band energies, 3 runs (6 atoms, 225 k-points): from 7 s (bands at 21 k-points) to 13 s (bands at 179 k-points) on 4 vCPUs (AMD EPYC), summing to 28 s.", "Together these used 6.1 vCPU-minutes."]}}